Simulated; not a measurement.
{"step": "HCl* → Cl* + H*", "covered_by": "N*, 16 in the cell, or 11.8 a nm²", "face": "Mo₃Si(110)", "about": "Part of a network of reactions for the thermal atomic layer deposition of Mo3Si on itself. The slab was cut from the crystal at rev-vdW-DF2's lattice (a = 4.891 Å), and is 6.7 Å thick, with its lowest 44% of atoms held and Si outermost. In rev-vdW-DF2 it had the lowest surface energy of 15 endings of 5 low-index faces that aren't polar, each in its smallest cell, at chemical potentials midway between those of the film's equilibria with its two neighbouring solids. In rev-vdW-DF2's tests of this slab with Cl, CO and an adatom, a finer k-mesh than the energies' moved an energy of adsorption by up to 0.008 eV (0.5%), a wider cell (where the site was the same) by 0.005 eV (0.3%), and more held layers by 0.05 eV (3.1%), where the percentages are of those energies' mean size.", "method": "Plane-wave PAW DFT in our DFT code. rev-vdW-DF2 made the structures and vibrations, from starts that learned potentials proposed, and r²SCAN+rVV10, optB88-vdW and RPBE are single points on those structures. optB88-vdW is close kin to rev-vdW-DF2, so their agreement shows little. RPBE has no dispersion, so it binds large fragments too weakly, to the slab and to each other. A star marks what is adsorbed. Energies are electronic, with no zero-point energy unless they say so. PET-MAD ran with D3 dispersion. The slab is Mo48Si24, with its lowest 32 atoms held, in a cell of 1.35 nm² by 22.5 Å, with a dipole correction. Its k-mesh is 2×2 shifted for structures and 3×3 shifted for energies, which are extrapolated from a Gaussian smearing of 0.2 eV. Each energy had a search for lower electronic states. rev-vdW-DF2's also tested for a magnet, and the other methods have spin only where it found one. In a bond or a structure the slab's atoms are marked (s) and the layer's (l), and z is from the slab's highest atom under the layer alone. Atoms count as bonded within 1.22 times the sum of their covalent radii plus 0.1 Å, and hollows of different stacking aren't told apart. Wavenumbers are with the slab held still, so by the reduced mass the stretch of a bond to one of its atoms is too low, by up to about half where that atom is much the lighter. The layer is held still too, so the stretch of a heavy atom's bond to one of its light atoms can be several times too low. The layer's copies are spectators, and whatever the equation names is added to them. Every structure has that same count, which stay whole on the slab but are arranged anew, and its energy is taken against the layer alone, as its own search arranged it, which needn't be the lowest way. What is added can squeeze the spectators into the rest of a small cell, which can cost more than on a wide face at this coverage. Only a metal atom that is added, bare or in a complex, may bond to spectators, and not if one of its ligands is their like. Any other bond to one counts as another species, and so as another step. Whether such a layer would form, or last at a process's temperature, isn't tested here. Each reactant and product is at its lowest found, in a cell of its own with the whole layer.", "the_layer_alone_in_rev-vdW-DF2": {"copies_by_their_bonds": {"N to 2 Mo and 2 Si": 7, "N to 2 Mo and 1 Si": 3, "N to 4 Mo": 2, "N to 1 Mo and 1 Si": 2, "N to 3 Mo and 1 Si": 2}, "copies_under_a_slab_atom": 1, "it_rebuilds_the_face": "It moves atoms of the slab by up to about 1.5 Å."}, "search": "The learned potential PET-MAD began 18 scans and 40 guesses with the bonds half made, tried tops in 112 further arrangements of the spectators, and refined the lowest. DFT tried 2 of its lowest paths, and a lower one may exist. Moves between sites, of the spectators too, are taken to be faster than the step.", "known_errors": ["Against 15 barriers of small molecules on Ru, Rh, Ir and NiAl, derived from measurements (three are those of functionals that match molecular beams, one of them RPBE), the mean absolute error was 0.41 eV (46% of the mean size) in rev-vdW-DF2, 0.50 (55%) in r²SCAN+rVV10, 0.35 (39%) in optB88-vdW and 0.16 (18%) in RPBE. On average rev-vdW-DF2 put the 7 from the gas 0.56 eV (77%) too low, the 5 splittings on the surface 0.29 eV (31%) too low and the 3 recombinations 0.28 eV (22%) too high. In rev-vdW-DF2, 29 differences between them of over 0.2 eV (0.87 on average) were 58% off, and 86% had the right sign. So rev-vdW-DF2 missed our pass mark (0.2 eV and 25%, with differences under 50% off and 85% right in sign). RPBE met it. Trends between faces are barely tested. No measured case had a halogen, a precursor or a large ligand, or was on Mo or a silicide.", "That check is of clean faces. Among spectators only two values were checked, water's binding among O on Ru and CO's barrier to burning among O on Rh (with 0.44 of a layer, against the measured 0.5), and the mean absolute error was 0.18 eV (20% of the mean size) in rev-vdW-DF2, 0.33 (37%) in r²SCAN+rVV10, 0.18 (21%) in optB88-vdW and 0.27 (30%) in RPBE. These are too few for a pass.", "A lower arrangement may exist. A fragment that is no step's reactant has seldom had such a start.", "Of 161 random states and tops on covered faces, a search twice as long from another seed found one lower by over 0.1 eV for 29 (18%), by 1.12 eV at most, and only a higher one for 25. It found one for 1 of the 2 that had none.", "In 14 random cases with no spin in the narrower cells, VASP's r²SCAN+rVV10 gave the saddles' heights over their two ends within 0.008 eV of this program's on average (1.0% of their mean size), and 0.04 eV at worst."], "outcome": "On the lowest proposed path DFT found no saddle, and its start relaxed straight to the products. The top is no stationary point: DFT relaxed it with its reacting coordinates held where PET-MAD's path was highest, and with springs on any other bond within the adsorbate that was about to part.", "top_above_the_reactants_eV": {"covered": {"rev-vdW-DF2": 0.53, "r²SCAN+rVV10": 0.4, "optB88-vdW": 0.53, "RPBE": 0.48, "range": "0.13 eV, 27% of their mean size (0.13 eV without RPBE)"}, "clean": {"rev-vdW-DF2": 0.06, "r²SCAN+rVV10": 0.06, "optB88-vdW": 0.05, "RPBE": 0.01}}, "top_above_the_free_molecule_eV": {"covered": {"rev-vdW-DF2": 0.29, "r²SCAN+rVV10": 0.14, "optB88-vdW": 0.26, "RPBE": 0.52, "range": "0.38 eV, 126% of their mean size (0.15 eV without RPBE)", "signs": "agree"}, "clean": {"rev-vdW-DF2": -0.23, "r²SCAN+rVV10": -0.26, "optB88-vdW": -0.25, "RPBE": 0.13}}, "top_above_the_products_eV": {"covered": {"rev-vdW-DF2": 3.53, "r²SCAN+rVV10": 3.59, "optB88-vdW": 3.69, "RPBE": 3.03, "range": "0.66 eV, 19% of their mean size (0.16 eV without RPBE)"}, "clean": {"rev-vdW-DF2": 0.92, "r²SCAN+rVV10": 0.96, "optB88-vdW": 0.88, "RPBE": 0.74}}, "reaction_energy_eV": {"covered": {"rev-vdW-DF2": -3.0, "r²SCAN+rVV10": -3.19, "optB88-vdW": -3.16, "RPBE": -2.55, "range": "0.64 eV, 22% of their mean size (0.19 eV without RPBE)", "signs": "agree"}, "clean": {"rev-vdW-DF2": -0.87, "r²SCAN+rVV10": -0.9, "optB88-vdW": -0.83, "RPBE": -0.72}}, "rates": {"about": "By transition-state theory, at kT/h over the highest in free energy of the top and the two sides, with no tunnelling, diffusion or count of equivalent paths. Where two fragments meet, a constant is per site, and is to be multiplied by both coverages. The adsorbate's atoms vibrate harmonically on a rigid slab, with imaginary modes and those under 50 cm⁻¹ raised to that, which understates the entropy of what is loosely bound. They leave out the layer's own vibrations and the entropy of its arrangements.", "°C": [200, 300, 400], "forward": {"rev-vdW-DF2_zero_point_change_to_the_top_eV": -0.1, "rev-vdW-DF2_prefactor_over_the_top_at_300_°C_per_s": "2.1e+12", "log10_rate_constant_per_s": {"rev-vdW-DF2": [7.7, 8.5, 9.1], "r²SCAN+rVV10": [9.0, 9.6, 10.0], "optB88-vdW": [7.6, 8.5, 9.1], "RPBE": [8.3, 9.0, 9.5], "range": [1.4, 1.1, 0.9], "range_without_RPBE": [1.4, 1.1, 0.9]}}, "backward": {"rev-vdW-DF2_zero_point_change_to_the_top_eV": -0.15, "rev-vdW-DF2_prefactor_over_the_top_at_300_°C_per_s": "6.6e+13", "log10_rate_constant_per_s": {"rev-vdW-DF2": [-22.3, -15.9, -11.4], "r²SCAN+rVV10": [-22.9, -16.4, -11.9], "optB88-vdW": [-24.0, -17.3, -12.6], "RPBE": [-16.9, -11.5, -7.6], "range": [7.1, 5.8, 5.0], "range_without_RPBE": [1.7, 1.4, 1.2]}}, "from_the_gas": {"about": "Of an ideal gas that is trapped at every collision, and then either leaves or takes this step, on 15 sites a nm². It assumes a free way to where the path begins, which may be a ready hole in the layer, so the real chance may be orders of magnitude lower.", "collisions_per_site_and_s_at_10_Pa": [13000.0, 12000.0, 11000.0], "log10_chance_per_collision_if_the_way_in_is_free": {"rev-vdW-DF2": [-4.3, -3.8, -3.4], "r²SCAN+rVV10": [-2.6, -2.4, -2.2], "optB88-vdW": [-3.9, -3.5, -3.1], "RPBE": [-6.7, -5.7, -5.0], "range": [4.1, 3.3, 2.8], "range_without_RPBE": [1.7, 1.4, 1.2]}}}, "in_rev-vdW-DF2": {"apart": {"HCl*": "no bond to the slab", "Cl*": "Cl to 1 Si", "H*": "H to 1 Si"}, "along_the_path": {"top": {"eV_against_the_top_on_the_structures_mesh": 0.0, "parting_Cl1–H2_Å": 1.54, "bonded": "Cl to 1 Si; H to 1 Si"}, "after": {"eV_against_the_top_on_the_structures_mesh": -1.83, "parting_Cl1–H2_Å": 2.67, "bonded": "Cl to 1 Mo; H to 1 Si"}}, "at_the_top": {"bonds_to_the_slab_Å": {"Cl1–Si(s)": [2.66], "H2–Si(s)": [1.85]}, "own_bonds_Å": {"Cl1–H2": 1.54}, "bader_charge_e": -0.36, "bader_charges_e": {"Cl1": -0.41, "H2": 0.06}, "work_function_eV": {"the_layer_alone": 4.86, "with_it": 5.11}, "wavenumbers_cm-1": "792i 34 53 168 593 878", "to_the_nearest_spectators_Å": ["H2–N(l) 2.86", "H2–N(l) 2.87", "Cl1–N(l) 3.53"], "structure_Å": "Cl1 0.00 0.00 2.09; H2 0.74 -0.40 0.80; Si(s) -0.65 -0.65 -0.40; N(l) 1.63 -2.89 -0.28; N(l) 1.89 0.97 -1.44; N(l) -2.37 -1.19 -0.25"}}, "notes": ["On the clean face, the saddle's mode hardly changes the reacting Cl–H distance, so it's mainly another motion, such as a turn, a slide or an approach to the slab."], "doubts": ["The barrier to getting through the layer from the gas has no estimate here, and may be what limits this step.", "Some of these results are doubtful; see the notes after them."], "notes_on_the_results": {"doubts": ["HCl*, with the layer, moves an atom of the slab by about 1.56 Å, so it doesn't simply lie on the face as that was cut.", "In rev-vdW-DF2 3 of 4 starts of HCl* didn't stay as they were. The lowest of those became Cl* + H*, 2.76 eV below the given state, which may be short-lived.", "Cl*, with the layer, moves an atom of the slab by about 1.39 Å, so it doesn't simply lie on the face as that was cut.", "H*, with the layer, moves an atom of the slab by about 1.46 Å, so it doesn't simply lie on the face as that was cut.", "The top, with the layer, moves an atom of the slab by about 1.62 Å, so it doesn't simply lie on the face as that was cut.", "Another path has a saddle in rev-vdW-DF2, at +0.35 eV from this top."]}, "run_times": ["a search for a fragment's layers with the learned potential PET-MAD (100 atoms): 3,204 s on 16 vCPUs (AMD EPYC).", "anneals by molecular dynamics, and relaxations with a learned potential, and not DFT (88 atoms): 120 s on one shared H100.", "relaxations with a learned potential, and not DFT (88 atoms): 2 s on one shared H100.", "rev-vdW-DF2 relaxation of a slab in our DFT code, 5 runs (88 atoms): 122 to 148 s each on 16 vCPUs (AMD EPYC, Intel Xeon).", "rev-vdW-DF2 single point on a slab in our DFT code, with a search for lower electronic states, 5 runs (88 to 90 atoms): 25 to 692 s each on 16 vCPUs (AMD EPYC, Intel Xeon).", "a search for a fragment's poses with the learned potential PET-MAD (74 atoms): 133 s on 16 vCPUs (AMD EPYC).", "a search for a step's saddles with the learned potential PET-MAD, 2 runs (74 to 90 atoms): 1,047 to 5,636 s each on 16 vCPUs (AMD EPYC, Intel Xeon).", "a search for a fragment's poses among spectators with the learned potential PET-MAD (90 atoms): 710 s on 16 vCPUs (AMD EPYC).", "rev-vdW-DF2 search for a saddle and its ends in our DFT code, with the learned potential PET-MAD choosing the steps (90 atoms): 1,517 s on 16 vCPUs (AMD EPYC).", "r²SCAN+rVV10 single point on a slab in our DFT code, with a search for lower electronic states, 3 runs (88 to 90 atoms): 128 to 256 s each on 16 vCPUs (AMD EPYC).", "optB88-vdW single point on a slab in our DFT code, with a search for lower electronic states, 3 runs (88 to 90 atoms): 56 to 86 s each on 16 vCPUs (AMD EPYC).", "RPBE single point on a slab in our DFT code, with a search for lower electronic states, 3 runs (88 to 90 atoms): 53 to 63 s each on 16 vCPUs (AMD EPYC, Intel Xeon).", "rev-vdW-DF2 force constants of an adsorbate by finite differences in our DFT code (90 atoms): 226 s on 16 vCPUs (AMD EPYC)."]}